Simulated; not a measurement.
{"formula": "C14H8F6N2", "space_group": "P2_1/c", "property": "refractive index and optical absorption", "method": {"name": "r²SCAN+rVV10 by independent particles, moved to HSE06's gap, without excitons, local fields, phonons or spin–orbit coupling", "program": "dft", "known_error": "In our tests on three crystals of molecules or rare-gas atoms the refractive index was 6 to 9% too high, partly because their relaxed cells are denser than the measured ones."}, "notes": ["Local fields, which are strong in a molecule or a molecular ion, would lower the index most along its bonds, and can halve the birefringence.", "The onsets rest on HSE06's gap, which is too narrow in such crystals, and leave out excitons, which lower a real edge and so take back much of that error, or reverse it. In our two tests, that gap lay 0.3 and 0.4 eV above the measured edge of absorption.", "Coordinates of k are in the reciprocal axes of the conventional cell.", "The remaining notes are on the crystal's structure and ground state.", "In a crystal of molecules, the gap in r²SCAN+rVV10 was typically 35 to 45% narrower than by G₀W₀ in our tests."], "structure": {"cell": {"a": 4.601, "b": 9.363, "c": 14.585, "beta": 105.61}, "sites": [["C", "4e", 0.0554, 0.1869, 0.0187], ["C", "4e", 0.0546, 0.7408, 0.6488], ["C", "4e", 0.0961, 0.1594, 0.9291], ["C", "4e", 0.1374, 0.7055, 0.9696], ["C", "4e", 0.2435, 0.6487, 0.1374], ["C", "4e", 0.2874, 0.6217, 0.0473], ["C", "4e", 0.3978, 0.5587, 0.2218], ["H", "4e", 0.0228, 0.719, 0.7181], ["H", "4e", 0.1738, 0.1237, 0.0794], ["H", "4e", 0.1752, 0.6832, 0.901], ["H", "4e", 0.2456, 0.0747, 0.9196], ["N", "4e", 0.4842, 0.5096, 0.0411], ["F", "4e", 0.3199, 0.0805, 0.7105], ["F", "4e", 0.2986, 0.0635, 0.2578], ["F", "4e", 0.3274, 0.6022, 0.3016]], "relaxed_in": "r²SCAN+rVV10", "starting_structure": "a measured one from the Crystallography Open Database"}, "values": {"refractive_index_at_long_wavelengths": 1.8, "electronic_permittivity": 3.23, "refractive_index_at_589_nm": 1.9, "refractive_index_at_589_nm_by_polarisation": {"at 51° from a": 1.71, "along b": 1.94, "at 35° from c": 2.04}, "birefringence_at_long_wavelengths": 0.24, "birefringence_at_589_nm": 0.328, "abbe_number": 8.3, "onset_of_direct_absorption_at_1_per_μm_eV": 3.11, "onset_above_band_gap_eV": 0.04, "onset_of_direct_absorption_at_10_per_μm_eV": 3.42, "direct_absorption_at_589_nm_per_μm": 0, "efficiency_of_an_ideal_solar_cell_0.5_μm_thick_by_direct_absorption_percent": 2.5}, "ground_state": {"method": "r²SCAN+rVV10", "program": "dft", "energy_above_hull_meV_per_atom": 324, "magnetic_order": "none"}, "notes_on_the_results": {"notes": ["Every transition is moved up by 1.01 eV, which makes the least direct gap 3.11 eV, as in HSE06. The band gap in HSE06 is 3.08 eV, and without phonons nothing is absorbed between the two.", "The transition across r²SCAN+rVV10's least direct gap, at the zone-boundary point k = (0.5, 0, 0), is forbidden or nearly so: its Kane energy 2|p|²/m is under 0.01 eV. The first transition at that point whose mean Kane energy is 1 eV or more lies 0.39 eV higher.", "Some polarisation reaches 1 per μm at 3.11 eV, and at 4.31 eV all of them do, a spread of 1.20 eV. The first polarisation lies at 10° from a and the last at 7° from a, 17° apart. In between, the strongest absorption falls back to 0.00 per μm, at 3.33 eV.", "Up to 10 eV, the mean ε₂, smoothed by 0.1 eV, has 7 peaks, of which the lowest in energy and the most prominent are 5.9 at 3.5 eV, 2.0 at 4.5 eV, 3.7 at 7.0 eV and 1.3 at 7.9 eV.", "Sunlight (AM1.5G) offers 1.5 mA/cm² above the band gap of 3.08 eV, of which a film 500 nm thick on a mirror, with no reflection at its front, absorbs 1.0. With only the radiative loss of a perfect absorber with that gap, a film's efficiency would be 2.5%.", "The remaining notes are on the crystal's structure and ground state.", "Its volume ends 8% smaller than in the measured structure from which it began. The calculation leaves out thermal and zero-point expansion."]}, "run_times": {"this_property": ["HSE06 single point with band energies (60 atoms, 20 k-points, bands at 8 k-points): 52 s on 32 vCPUs (Intel Xeon).", "r²SCAN+rVV10 single point with independent-particle optics (60 atoms, 36 k-points, 18-point k-mesh for the optics, 262 bands, k·p interpolation between the k-points): 45 s on 16 vCPUs (AMD EPYC).", "r²SCAN+rVV10 single point with independent-particle optics (60 atoms, 36 k-points, 1 k-point for the optics, 78 empty bands): 16 s on 16 vCPUs (AMD EPYC).", "Together these used 44 vCPU-minutes."]}}